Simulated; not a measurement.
{"formula": "KNpO3", "space_group": "Pnma", "property": "electric field gradients and quadrupole couplings", "method": {"name": "r²SCAN+U (U = 1 eV on Np)", "program": "dft", "known_error": "In our tests on 74 crystals, none a known magnet or with a U, 83 quadrupole couplings lay typically 10% from the measured ones, but small ones can be far off, and in four salts with nearly degenerate d orbitals Fe's Mössbauer splittings were mostly 1.6 to 3 times too large."}, "notes": ["The gradients are for atoms at rest. Vzz is the tensor's principal value of largest size. A coupling is the size of eQVzz/h, for the isotope's tabulated quadrupole moment Q (Stone, IAEA, INDC(NDS)-0833, 2021). A site's number counts its element's sites in the structure's order.", "Spin–orbit coupling is left out, which can move the gradients at and beside Np. In our tests it moved some heavy elements' by next to nothing, and Bi's in Bi₂Se₃ by over half.", "The gradients are those of the magnetic state, whose order, uneven filling of the orbitals or slight distortion can give a site a gradient or an asymmetry that the structure's symmetry forbids. Where it makes a site's atoms differ, the largest is given. An NQR line leaves out the hyperfine field of that order, which would split it.", "The remaining notes are on the crystal's structure and ground state.", "The ground state's moments on neptunium are the spins alone, without the orbital moments that spin–orbit coupling brings. The real moments on neptunium, and their order, may be quite different, or they may vanish.", "With spin–orbit coupling a gap in r²SCAN+U is usually too narrow, so it needn't be nearer the real one than the gap without.", "r²SCAN+U can choose the wrong magnetic order, or give one to a crystal that really has none."], "caution": "Some of these results are doubtful; see the notes after them.", "structure": {"cell": {"a": 6.083, "b": 8.593, "c": 6.093}, "sites": [["K", "4c", 0.0011, 0.25, 0.4991], ["Np", "4a", 0, 0, 0], ["O", "4c", 0.4989, 0.25, 0.524], ["O", "8d", 0.2364, 0.5135, 0.7693]], "relaxed_in": "r²SCAN+U (U = 1 eV on Np)", "starting_structure": "a calculated one from the Open Quantum Materials Database"}, "values": {"sites": {"K": {"Vzz_1e21_V_per_m2": 0.38, "asymmetry": 0.82, "Vzz_axis": "along b", "isotope": "39K", "quadrupole_coupling_size_MHz": 0.547, "highest_NQR_line_MHz": 0.303}, "Np": {"Vzz_1e21_V_per_m2": null}, "O1": {"Vzz_1e21_V_per_m2": -2.88, "asymmetry": 0.53, "isotope": "17O", "quadrupole_coupling_size_MHz": 1.78, "highest_NQR_line_MHz": 0.509}, "O2": {"Vzz_1e21_V_per_m2": 2.56, "asymmetry": 0.41, "isotope": "17O", "quadrupole_coupling_size_MHz": 1.59, "highest_NQR_line_MHz": 0.462}}}, "ground_state": {"method": "r²SCAN+U", "program": "dft", "energy_above_hull_meV_per_atom": 25, "magnetic_order": "ferromagnetic"}, "notes_on_the_results": {"notes": ["In 10²¹ V/m², Vzz comes out as +18.6 (asymmetry 0.83) at Np. That isn't given as a value, since the f shell may be partly filled, and this calculation can't be relied on for which of its orbitals are filled.", "Where the asymmetry is near 1, Vzz's sign and axis say little.", "The remaining notes are on the crystal's structure and ground state.", "The electrons with a U may settle in several states, and this is the lowest that a search found in this cell."]}, "run_times": {"this_property": ["r²SCAN+U single point with electric field gradients (20 atoms, 144 k-points, spin-polarised): 53 s on 16 vCPUs (Intel Xeon)."]}}